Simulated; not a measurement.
{"formula": "Cr2Pt9Ag", "space_group": "P4/mmm", "property": "Bader charges", "method": {"name": "r²SCAN, with Bader's analysis of the density", "program": "our DFT code", "known_error": "In our tests on over 100 crystals, our DFT code's and VASP's mean charges of an element differed by 0.01 e in the median, and by about 0.3 e at most, in perchlorates, where our DFT code's match a calculation with all the electrons."}, "notes": ["Sites are numbered by element in the order of the structure's list, and are given only where an element's atoms differ by 0.05 e or more.", "A Bader charge is not an oxidation state: in a salt it's usually smaller, and in an alloy it also counts how the atoms share the space.", "Our own script averages the atoms' charges, and gives any maximum of the density on a bond between two like atoms of a non-metal or metalloid to those atoms.", "Electrons between the atoms, as in an electride, count as an atom's unless the density has a maximum there.", "The values leave out spin–orbit coupling.", "The remaining notes are on the crystal's structure and ground state.", "r²SCAN puts the magnetic metals Cr, Fe and Co too low in energy beside many of their compounds, so one that has been made can seem unstable, most of all where that element is among its competing phases.", "r²SCAN can give a metal moments that are too large, or that the real one lacks, and can choose the wrong order."], "structure": {"cell": {"a": 3.928, "c": 11.76}, "sites": [["Cr", "2g", 0, 0, 0.3337], ["Pt", "1c", 0.5, 0.5, 0], ["Pt", "2e", 0, 0.5, 0.5], ["Pt", "2h", 0.5, 0.5, 0.3362], ["Pt", "4i", 0, 0.5, 0.1734], ["Ag", "1a", 0, 0, 0]], "relaxed_in": "r²SCAN", "starting_structure": "a calculated one from the Alexandria database"}, "values": {"mean_charges_e": {"Cr": 1.2, "Pt": -0.3, "Ag": 0.32}, "charges_of_unlike_sites_e": {"Pt1": -0.16, "Pt2": -0.39, "Pt3": -0.35, "Pt4": -0.27}, "mean_basin_volumes_Å3": {"Cr": 9.4, "Pt": 16.6, "Ag": 13.5}}, "ground_state": {"method": "r²SCAN", "program": "our DFT code", "energy_above_hull_meV_per_atom": 17, "magnetic_order": "antiferromagnetic"}, "run_times": {"this_property": ["Our DFT code, r²SCAN single point with Bader charges (24 atoms, 294 k-points, spin-polarised): 2.1 min on 16 vCPUs (Intel Xeon)."]}}